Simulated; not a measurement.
{"formula": "Ca2LuSbO6", "space_group": "R-3", "property": "orbital make-up of the electronic states", "method": {"name": "r²SCAN, with Löwdin's projections of the states", "program": "our DFT code", "known_error": "In our tests on 61 crystals, our DFT code and VASP agreed within 0.05 eV on a centre and 1 point on a share nine times in ten, but another choice of orbitals often changes a share by 10 to 60% of itself, and typically moves a centre by 0.1 eV, or by 0.3 for an early metal's d and 0.7 for a metal's p."}, "notes": ["Our DFT code projects the states on free atoms' orbitals, made orthogonal by Löwdin's method, and our own script averages over energy, so counts and shares are approximate.", "A shell's centre is the mean energy of the middle 80% of its filled states, over all its element's atoms, and its marks are the means around their 10% and 90% points. Its count includes its share of the bonds, so a formally empty shell has one too.", "What a shell has below the lowest energy that is counted, as in the 2s bands of N, O and F, is left out, so its count can be short.", "Energies are from the valence-band top, and states are counted down to −12 eV, or −17 for Sb 5s. A shell may have gaps between its marks, so its centre is a mean and needn't be a level. Weight in a distant band can pull a mark far out, and the centre too.", "The shares of the highest filled and the lowest empty state are means over any states that are degenerate with them. Those within 0.3 eV can differ, since a flatter band nearby can outweigh that state.", "The empty d shell of Ca is projected on for the shares, and not for the counts.", "The d shells of Ca and Lu are wide enough to take in part of the neighbours' states, so their weight in the filled states can be too high.", "r²SCAN puts Lu's filled 4f levels too high, so their centre is too shallow, and their share of the highest filled states can be too high.", "These states are calculated without spin–orbit coupling, which would split Lu 4f and Sb 5p.", "The remaining notes are on the crystal's structure and ground state.", "The gap in r²SCAN is typically 20 to 30% too narrow, by our tests.", "With spin–orbit coupling a gap in r²SCAN is usually too narrow, so it needn't be nearer the real one than the gap without."], "caution": "Some of these results are doubtful; see the notes after them.", "values": {"filled_shells": {"Lu 5d": {"electrons_per_atom": 1.3, "centre_eV": -2.54, "lower_mark_eV": -4.6, "upper_mark_eV": -1.1}, "Lu 4f": {"electrons_per_atom": 14.0, "centre_eV": -1.32, "lower_mark_eV": -1.8, "upper_mark_eV": -0.6}, "Sb 5s": {"electrons_per_atom": 0.7, "centre_eV": -7.38, "lower_mark_eV": -7.6, "upper_mark_eV": -7.2}, "Sb 5p": {"electrons_per_atom": 1.1, "centre_eV": -4.25, "lower_mark_eV": -4.6, "upper_mark_eV": -3.4}, "O 2p": {"electrons_per_atom": 5.1, "centre_eV": -1.87, "lower_mark_eV": -4.4, "upper_mark_eV": -0.4}}, "shares_within_0.3_eV_of_the_valence_band_top_percent": {"O 2p": 76, "Lu 4f": 21, "Ca 3d": 1, "the rest": 2}, "shares_within_0.3_eV_of_the_conduction_band_bottom_percent": {"Sb 5s": 19, "O 2p": 19, "the rest": 62}, "shares_of_the_highest_filled_state_percent": {"O 2p": 80, "Lu 4f": 18, "Ca 3d": 1, "the rest": 2}, "shares_of_the_lowest_empty_state_percent": {"Sb 5s": 18, "O 2p": 15, "the rest": 67}}, "structure": {"cell": {"a": 5.711, "c": 13.85}, "sites": [["Ca", "6c", 0, 0, 0.2668], ["Lu", "3a", 0, 0, 0], ["Sb", "3b", 0, 0, 0.5], ["O", "18f", 0.0273, 0.4177, 0.2506]], "relaxed_in": "r²SCAN", "starting_structure": "a calculated one, made by putting other elements into a structure from the Materials Project or the Crystallography Open Database and relaxing it with the learned potential PET-OMat"}, "ground_state": {"method": "r²SCAN", "program": "our DFT code", "energy_above_hull_meV_per_atom": 27, "magnetic_order": "none"}, "notes_on_the_results": {"notes": ["The rest of the states lies in shells that aren't named, such as most elements' outer s, or in no orbital, as between the atoms. At the conduction-band bottom it is so large that the named shells are a poor description. Most metals' empty p shells aren't projected on, so their neighbours' counts and shares take in part of that weight.", "The remaining notes are on the crystal's structure and ground state.", "The crystal lies 27 meV per atom above another structure of this formula, one from our own calculations in space group P2_1/c."]}, "run_times": {"this_property": ["Our DFT code, r²SCAN single point with density of states, 2 runs (10 atoms, 6×6×6 k-mesh, 12×12×12 k-mesh for the density of states): 15 to 22 s each on 16 vCPUs (Intel Xeon).", "Of these, the runs added for the analysis of the shells (methods run: r²SCAN) used 4.0 vCPU-minutes.", "Of these, the runs added for the analysis of the band edges (methods run: r²SCAN) used 5.9 vCPU-minutes.", "A calculation may also rest on runs that weren't added for it."]}}